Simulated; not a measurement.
{"formula": "TiMnGa4", "space_group": "P4/mmm", "property": "relaxed structure and formation energy", "method": {"name": "r²SCAN", "program": "dft", "known_error": "On magnetic metals in our tests, it missed measured formation enthalpies by 0.08 eV per atom and volumes by 2% on average. Its competing phases and elements may have used any of our builds. Put on one zero, their energies agreed within 0.13 meV per atom in nine of ten, but about one magnetic run in fifty ended in another state."}, "notes": ["A learned potential took the relaxation's first steps, and DFT finished it. No distortion of lower symmetry was looked for, except any that an order of spins or orbitals brings, so the crystal may be unstable against one.", "The hull is built from a list of measured and predicted phases of these elements, in the same method. Most of those were relaxed by a learned potential and then loosely by DFT, which in a few left the potential's cell as it was.", "In our tests the cohesive energies of 22 transition metals missed by 0.4 eV per atom on average, and a compound carries its elements' errors in proportion.", "The states at the Fermi level are averaged over about 0.1 eV.", "The formation energy is relative to ω-Ti (lower in r²SCAN than its usual form), antiferromagnetic δ-Mn (lower in r²SCAN than its usual form) and α-Ga.", "Our list of phases has no other structure of this formula, so none was compared.", "r²SCAN can give a metal moments that are too large, or that the real one lacks, and can choose the wrong order."], "structure": {"cell": {"a": 4.398, "c": 5.368}, "sites": [["Ti", "1a", 0, 0, 0], ["Mn", "1b", 0, 0, 0.5], ["Ga", "4i", 0, 0.5, 0.2615]], "relaxed_in": "r²SCAN", "before_relaxation": {"source": "a calculated one from the Alexandria database", "space_group": "P4/mmm", "cell": {"a": 4.41, "c": 5.38}, "sites": [["Ti", "1a", 0, 0, 0], ["Mn", "1b", 0, 0, 0.5], ["Ga", "4i", 0, 0.5, 0.2634]]}}, "values": {"formation_energy_eV_per_atom": -0.218, "energy_above_hull_meV_per_atom": 125, "cohesive_energy_eV_per_atom": 3.43, "band_gap_eV": 0.0, "states_at_fermi_level_per_eV_per_atom": 0.13, "unenhanced_sommerfeld_coefficient_mJ_per_K2_per_mol_of_atoms": 0.31, "density_g_per_cm3": 6.1, "volume_Å3_per_atom": 17.31, "magnetic_order": "antiferromagnetic", "kind_of_order_is_decided_in_this_method": true, "net_moment_μB_per_formula_unit": 0.0, "dimensions_of_bonding": 3, "is_polar": false, "nearest_neighbours_Å": {"Mn–Ga": 2.54, "Ti–Ga": 2.61}, "neighbours": {"Ti": "8 Ga at 2.61 Å and 2 Mn at 2.68 Å", "Mn": "8 Ga at 2.54 Å and 2 Ti at 2.68 Å", "Ga": "2 Mn at 2.54 Å, 6 Ga (1 at 2.56, 1 at 2.81 and 4 at 3.11 Å) and 2 Ti at 2.61 Å"}, "lowest_mixture_of_other_formulas": [{"formula": "TiGa3", "space_group": "I4/mmm", "share_of_atoms": 0.667, "formation_energy_eV_per_atom": -0.397, "structure_is_from": "the Materials Project"}, {"formula": "MnGa", "space_group": "P4/mmm", "share_of_atoms": 0.333, "formation_energy_eV_per_atom": -0.236, "structure_is_from": "the Materials Project"}], "energy_above_that_mixture_meV_per_atom": 125}, "notes_on_the_results": {"notes": ["It has no gap, as the valence and conduction bands overlap, by at least 0.27 eV."]}, "run_times": {"relaxation_and_ground_state": ["The learned potential PET-OMat, first guess at the structure, which DFT may not use (6 atoms): 9 s on 4 vCPUs (AMD EPYC).", "r²SCAN single point, 3 runs (6 atoms, spin-polarised): from 17 s (5×5×5 k-mesh) to 32 s (288 k-points, light settings) on 4 vCPUs (AMD EPYC), summing to 73 s.", "r²SCAN relaxation, 6 runs (spin-polarised): from 8 s (12 atoms, 180 k-points, 4 steps) to 13 s (12 atoms, 180 k-points, 6 steps) on 16 vCPUs (AMD EPYC), summing to 65 s.", "r²SCAN single point, 13 runs: from 6 s (6 atoms, 288 k-points, light settings) to 18 s (6 atoms, 810 k-points, spin-polarised) on 4 vCPUs (AMD EPYC), summing to 2.7 min.", "r²SCAN single point, 4 runs (spin-polarised): from 10 s (12 atoms, 432 k-points) to 28 s (24 atoms, 96 k-points, light settings) on 16 vCPUs (AMD EPYC), summing to 83 s.", "r²SCAN single point with band energies, 3 runs (12 atoms, 432 k-points, spin-polarised): from 12 s (bands at 10 k-points) to 57 s (bands at 337 k-points) on 16 vCPUs (AMD EPYC), summing to 86 s.", "Together these used 79 vCPU-minutes."]}}